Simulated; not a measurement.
{"material": "amorphous AlTaO₄ on monolayer WS₂", "family": "amorphous insulators on monolayer channels", "design": {"channel": "WS2", "host": "Ta", "guest": "Al", "share": 0.5, "nitrogen": 0}, "what": "one periodic stack of amorphous AlTaO₄ and monolayer WS₂, with two interfaces", "formula": "Al20Ta20W12H8O84S24", "method": "A stack is periodic, with one perfect trigonal prismatic sheet of 12 formula units between the two faces of a film of the insulator. The film was melted and quenched alone by the learned potential PET-MAD, with every mass set to 25 u, and four hydrogens on each face, which extra anions balance (two H₂O in an oxide). Restraints kept it within 21 Å, the anions apart, and each hydrogen on an anion near its face. That potential, with D3's dispersion, laid the sheet on the film and set the stack's height. Then r²SCAN+rVV10 relaxed its atoms for up to about eight steps at Γ, and r²SCAN at one other k-point lined up the sheet and the film's middle by the potentials at their atoms. The insulator's edges are medians over 6 cells of the glass alone, which PET-MAD quenched and r²SCAN relaxed. They are from PBE0 with 1/ε∞ of exact exchange, in one snapshot of PET-MAD's zero-point and 300 K vibrations. The sheet is cut from the 2H crystal, as r²SCAN+rVV10 relaxes that. Its edges are the free sheet's in HSE06, each moved as spin–orbit coupling moves r²SCAN's. The code is our DFT code, but for the crystal, the spin–orbit shifts and the glass's ε∞, which are VASP's.", "check_against_measurements": {"summary": "This method failed its check, against 20 barriers for holes by photoemission on MoS₂ and WS₂ of one or more layers. A change of insulator was 1.31 eV off (root mean square), where 0.5 was allowed and predicting no change gives 1.28. The values were 1.0 eV off, and the worst, one each of TiO₂ and ZnO, 2.5 eV. Three changes of channel on silica were 0.95 eV off, against 0.57. Six conduction edges by internal photoemission were from 0.4 eV too low to 1.4 eV too high. These figures are from before hydrogen was tethered to the anions in the melt. The channel's gap, which the barrier for electrons subtracts, is unchecked, as are the density, the permittivity and the bonds.", "properties": {}}, "caveats": ["The barriers rest on the dipoles of the film's faces, which the potential and the assumed amount of hydrogen set, and the standard errors leave that out. The potential feels no long-range field, and nothing keeps a film unpolarised. So a stack's barriers are for the film's middle, between faces whose own can differ by 2 eV. An insulator that is grown on a sheet may meet it quite differently, and its screening of the sheet's gap isn't included.", "A stack has a gap if r²SCAN gives it over 0.3 eV at its one k-point. The others are averaged in, and the mean is unsound if they are the majority.", "By our own rule, a cell is partly crystallised if its cations' strongest Bragg peak is over half a perfect crystal's. Glassy ones have 0.15 to 0.4 of it, and some lie between.", "The hybrid's gaps of these glasses can miss those of real films by about 2 eV either way. Silica's is 9.9 eV against a measured 8.9 (Afanas'ev and Stesmans, 2000).", "The quick quench leaves defects in some films, such as molecules of water, or silicon with under four anions."], "against_photoemission": "This very pair wasn't compared. In the check's Al₂O₃ on monolayer WS₂, the barrier for holes is 0.32 eV above one group's measured value. This design may miss by another amount.", "this_stack": {"electron_barrier_ev": 0.703, "hole_barrier_ev": 3.568, "r2scan_gap_at_one_k_point_ev": 1.982}, "mean_of_all_stacks": {"electron_barrier_ev": 1.162, "hole_barrier_ev": 3.11, "percent_with_a_gap": 100.0}, "partly_crystallised": false, "strongest_bragg_peak_of_the_cations": 0.229, "closest_pair_across_without_hydrogen": {"atoms": "S–O", "angstrom": 2.89}, "hydrogens_on_no_anion": 0, "oxygens_with_two_or_more_hydrogens": 0, "quench_ps": 14.7, "structure_from_learned_potential": {"lattice_angstrom": [[10.97, 0.0, 0.0], [-5.485, 9.5, 0.0], [0.0, 0.0, 26.715]], "sites_fractional": [["W", 0.1446, 0.6801, 0.0551], ["S", 0.8119, 0.3465, 0.9961], ["S", 0.8123, 0.3479, 0.1129], ["W", 0.3119, 0.0139, 0.0548], ["S", 0.9794, 0.6809, 0.996], ["S", 0.9779, 0.6811, 0.1132], ["W", 0.1454, 0.1808, 0.0542], ["S", 0.8127, 0.8481, 0.9954], ["S", 0.811, 0.8471, 0.1123], ["W", 0.3111, 0.513, 0.0531], ["S", 0.9791, 0.181, 0.9958], ["S", 0.9791, 0.1805, 0.1128], ["W", 0.4784, 0.8475, 0.0538], ["S", 0.1437, 0.5141, 0.9964], ["S", 0.1466, 0.5136, 0.1128], ["W", 0.4788, 0.3474, 0.0537], ["S", 0.1459, 0.0139, 0.996], ["S", 0.1446, 0.0142, 0.1127], ["W", 0.6456, 0.6807, 0.0533], ["S", 0.3115, 0.3458, 0.9951], ["S", 0.3127, 0.3486, 0.112], ["W", 0.8126, 0.014, 0.0541], ["S", 0.4784, 0.6815, 0.9946], ["S", 0.4775, 0.6796, 0.1103], ["W", 0.6451, 0.1809, 0.0547], ["S", 0.3102, 0.8467, 0.9969], ["S", 0.3127, 0.847, 0.1131], ["W", 0.812, 0.5141, 0.0542], ["S", 0.4783, 0.1793, 0.9961], ["S", 0.4785, 0.1819, 0.1129], ["W", 0.9782, 0.8472, 0.0542], ["S", 0.6459, 0.5138, 0.995], ["S", 0.6446, 0.5148, 0.1122], ["W", 0.9788, 0.347, 0.0546], ["S", 0.6459, 0.0156, 0.9965], ["S", 0.6454, 0.0132, 0.1127], ["O", 0.4281, 0.5502, 0.6166], ["O", 0.3007, 0.5145, 0.6968], ["O", 0.7778, 0.4205, 0.7458], ["O", 0.9608, 0.044, 0.2996], ["O", 0.2263, 0.4667, 0.2287], ["O", 0.2665, 0.1398, 0.6396], ["O", 0.6849, 0.1493, 0.7624], ["Al", 0.4532, 0.9256, 0.6523], ["Al", 0.2849, 0.356, 0.8615], ["O", 0.1798, 0.4112, 0.8966], ["O", 0.9415, 0.5974, 0.5438], ["O", 0.1342, 0.9406, 0.44], ["O", 0.9677, 0.7009, 0.7763], ["O", 0.7102, 0.4644, 0.4579], ["Ta", 0.2547, 0.0833, 0.5743], ["O", 0.7334, 0.9013, 0.7812], ["Al", 0.1092, 0.0195, 0.8584], ["Al", 0.5069, 0.0539, 0.7457], ["O", 0.5005, 0.3877, 0.6884], ["O", 0.5485, 0.9157, 0.7064], ["O", 0.9038, 0.1642, 0.5748], ["Ta", 0.1056, 0.6827, 0.5822], ["O", 0.0962, 0.2733, 0.4237], ["O", 0.5512, 0.5112, 0.2776], ["Ta", 0.2836, 0.3988, 0.4379], ["O", 0.9422, 0.0408, 0.4867], ["O", 0.7672, 0.1227, 0.4215], ["O", 0.9651, 0.991, 0.8971], ["O", 0.5681, 0.8655, 0.3864], ["Al", 0.9691, 0.9049, 0.4562], ["Ta", 0.7031, 0.8799, 0.7137], ["Al", 0.0029, 0.862, 0.7563], ["O", 0.59, 0.5133, 0.7791], ["Ta", 0.8914, 0.8201, 0.6327], ["Al", 0.6389, 0.6812, 0.2497], ["Al", 0.718, 0.517, 0.3931], ["O", 0.3967, 0.9536, 0.7938], ["O", 0.383, 0.6253, 0.3163], ["O", 0.4164, 0.0166, 0.392], ["Ta", 0.5345, 0.3101, 0.4921], ["O", 0.7648, 0.4957, 0.85], ["Ta", 0.3115, 0.1489, 0.7101], ["Al", 0.2845, 0.5872, 0.638], ["O", 0.2105, 0.8964, 0.5686], ["O", 0.4793, 0.8829, 0.4764], ["O", 0.4629, 0.9682, 0.899], ["Ta", 0.7749, 0.1012, 0.6268], ["Ta", 0.8336, 0.2753, 0.7234], ["O", 0.2821, 0.4726, 0.4999], ["O", 0.0045, 0.9688, 0.5879], ["O", 0.0976, 0.4819, 0.3273], ["O", 0.9871, 0.9567, 0.8065], ["O", 0.2374, 0.3143, 0.3098], ["O", 0.1825, 0.1804, 0.5392], ["O", 0.1728, 0.9787, 0.7328], ["O", 0.3786, 0.2024, 0.2792], ["Al", 0.2273, 0.9434, 0.387], ["Ta", 0.1663, 0.5296, 0.8496], ["O", 0.8791, 0.1486, 0.8386], ["O", 0.175, 0.7717, 0.3634], ["O", 0.5888, 0.0213, 0.6079], ["O", 0.4402, 0.1976, 0.5496], ["O", 0.1153, 0.5322, 0.6126], ["O", 0.6663, 0.7924, 0.3059], ["O", 0.0162, 0.6442, 0.2643], ["Ta", 0.3834, 0.6884, 0.4965], ["O", 0.3753, 0.6214, 0.4261], ["Al", 0.7997, 0.5917, 0.5092], ["O", 0.1717, 0.6782, 0.8966], ["Ta", 0.8507, 0.8834, 0.3357], ["O", 0.7248, 0.7422, 0.8596], ["Al", 0.5679, 0.5968, 0.5732], ["O", 0.2357, 0.6881, 0.5288], ["Al", 0.9227, 0.1218, 0.4318], ["O", 0.2413, 0.4318, 0.8059], ["O", 0.4752, 0.2096, 0.7558], ["O", 0.8023, 0.7274, 0.2272], ["O", 0.9326, 0.7806, 0.3195], ["Al", 0.4666, 0.5249, 0.6804], ["O", 0.5303, 0.6993, 0.5327], ["O", 0.9004, 0.9616, 0.401], ["Ta", 0.1704, 0.1221, 0.2822], ["O", 0.383, 0.3029, 0.4577], ["O", 0.185, 0.0318, 0.3406], ["O", 0.1579, 0.1898, 0.2169], ["Al", 0.8826, 0.5349, 0.7984], ["O", 0.9923, 0.4738, 0.8228], ["Ta", 0.8279, 0.9563, 0.8486], ["O", 0.5761, 0.1776, 0.4685], ["Ta", 0.5156, 0.6825, 0.3662], ["O", 0.7623, 0.917, 0.6363], ["O", 0.323, 0.7001, 0.8284], ["O", 0.6793, 0.6587, 0.3826], ["O", 0.7901, 0.2748, 0.6551], ["Al", 0.9576, 0.7619, 0.2529], ["Al", 0.2293, 0.4725, 0.2933], ["Al", 0.5983, 0.3872, 0.7406], ["O", 0.7336, 0.6777, 0.6026], ["O", 0.4623, 0.4609, 0.8793], ["O", 0.0998, 0.937, 0.2379], ["Ta", 0.0384, 0.6132, 0.3319], ["O", 0.8898, 0.8552, 0.7042], ["O", 0.5982, 0.6887, 0.7016], ["O", 0.5152, 0.692, 0.213], ["O", 0.0247, 0.3612, 0.7358], ["Ta", 0.4508, 0.363, 0.3191], ["O", 0.5849, 0.3654, 0.3622], ["O", 0.6706, 0.9291, 0.8924], ["O", 0.8518, 0.7508, 0.4835], ["O", 0.2395, 0.188, 0.8551], ["Ta", 0.5639, 0.0193, 0.4264], ["Al", 0.0005, 0.0971, 0.547], ["Al", 0.1938, 0.3868, 0.7423], ["O", 0.0091, 0.7413, 0.6327], ["O", 0.8764, 0.5414, 0.3702], ["O", 0.8355, 0.1007, 0.6979], ["O", 0.4203, 0.0434, 0.6861], ["Ta", 0.6334, 0.5543, 0.8457], ["O", 0.2276, 0.2513, 0.7303], ["O", 0.4058, 0.4552, 0.3783], ["O", 0.1802, 0.9097, 0.8657], ["Ta", 0.3203, 0.8677, 0.8531], ["O", 0.3258, 0.7627, 0.632], ["O", 0.6154, 0.4858, 0.5369], ["H", 0.3128, 0.542, 0.2145], ["H", 0.101, 0.9679, 0.2037], ["H", 0.1842, 0.2891, 0.2124], ["H", 0.5262, 0.78, 0.2041], ["H", 0.0957, 0.6761, 0.9158], ["H", 0.928, 0.2208, 0.8633], ["H", 0.5561, 0.971, 0.8966], ["H", 0.6191, 0.8353, 0.9059]]}, "structure_after_r2scan": {"lattice_angstrom": [[10.97, 0.0, 0.0], [-5.485, 9.5, 0.0], [0.0, 0.0, 26.715]], "sites_fractional": [["W", 0.1269, 0.6906, 0.0542], ["S", 0.7936, 0.3573, 0.9955], ["S", 0.7939, 0.3578, 0.1132], ["W", 0.2943, 0.0244, 0.0543], ["S", 0.9604, 0.6905, 0.9952], ["S", 0.9607, 0.6911, 0.113], ["W", 0.1271, 0.1908, 0.0541], ["S", 0.7942, 0.8579, 0.995], ["S", 0.7927, 0.8567, 0.1126], ["W", 0.2929, 0.5234, 0.0528], ["S", 0.9606, 0.191, 0.9952], ["S", 0.9606, 0.1904, 0.1131], ["W", 0.4602, 0.858, 0.0531], ["S", 0.1247, 0.5233, 0.9956], ["S", 0.1279, 0.5239, 0.1127], ["W", 0.4608, 0.3574, 0.0539], ["S", 0.128, 0.0241, 0.9956], ["S", 0.1265, 0.0233, 0.1127], ["W", 0.6271, 0.6909, 0.0532], ["S", 0.2941, 0.3556, 0.9951], ["S", 0.2944, 0.3589, 0.1122], ["W", 0.7942, 0.0242, 0.054], ["S", 0.4603, 0.6912, 0.9938], ["S", 0.4587, 0.6903, 0.1104], ["W", 0.627, 0.1913, 0.0545], ["S", 0.2923, 0.8576, 0.9955], ["S", 0.2945, 0.8572, 0.1128], ["W", 0.7939, 0.5241, 0.0542], ["S", 0.4607, 0.1905, 0.9952], ["S", 0.4604, 0.1914, 0.1132], ["W", 0.96, 0.8572, 0.0539], ["S", 0.628, 0.5239, 0.9949], ["S", 0.6268, 0.5251, 0.1126], ["W", 0.96, 0.3568, 0.0544], ["S", 0.6286, 0.0265, 0.9958], ["S", 0.6265, 0.023, 0.1127], ["O", 0.4291, 0.5395, 0.6166], ["O", 0.3008, 0.5059, 0.6965], ["O", 0.7775, 0.4076, 0.7487], ["O", 0.9722, 0.0457, 0.299], ["O", 0.2357, 0.4716, 0.2301], ["O", 0.2715, 0.1414, 0.6395], ["O", 0.6774, 0.133, 0.7632], ["Al", 0.454, 0.9189, 0.6512], ["Al", 0.2922, 0.3577, 0.8607], ["O", 0.1904, 0.4137, 0.8972], ["O", 0.949, 0.5961, 0.5436], ["O", 0.1396, 0.938, 0.44], ["O", 0.9681, 0.6929, 0.7753], ["O", 0.7183, 0.4621, 0.4588], ["Ta", 0.2591, 0.0805, 0.5749], ["O", 0.7311, 0.8867, 0.7799], ["Al", 0.1129, 0.0223, 0.8567], ["Al", 0.5013, 0.04, 0.7453], ["O", 0.5035, 0.3792, 0.6899], ["O", 0.5473, 0.9058, 0.7051], ["O", 0.9085, 0.1594, 0.5765], ["Ta", 0.1127, 0.6792, 0.5824], ["O", 0.1044, 0.2706, 0.4251], ["O", 0.5634, 0.5146, 0.2803], ["Ta", 0.2924, 0.3966, 0.4391], ["O", 0.9461, 0.0368, 0.4873], ["O", 0.7749, 0.121, 0.4221], ["O", 0.9704, 0.0028, 0.8944], ["O", 0.5757, 0.8636, 0.3873], ["Al", 0.9745, 0.9024, 0.4565], ["Ta", 0.7014, 0.8688, 0.7129], ["Al", 0.0035, 0.8549, 0.7561], ["O", 0.5985, 0.5101, 0.7801], ["Ta", 0.8965, 0.8142, 0.6332], ["Al", 0.6487, 0.6833, 0.2508], ["Al", 0.7252, 0.5116, 0.394], ["O", 0.3812, 0.9338, 0.7902], ["O", 0.3931, 0.6241, 0.318], ["O", 0.4234, 0.0143, 0.3933], ["Ta", 0.5416, 0.3069, 0.4932], ["O", 0.7733, 0.497, 0.8518], ["Ta", 0.3131, 0.1433, 0.7104], ["Al", 0.2862, 0.5783, 0.6378], ["O", 0.2183, 0.8939, 0.5702], ["O", 0.4902, 0.8826, 0.4779], ["O", 0.4665, 0.9782, 0.8952], ["Ta", 0.7765, 0.0941, 0.6276], ["Ta", 0.832, 0.2605, 0.7267], ["O", 0.2935, 0.4724, 0.5012], ["O", 0.0103, 0.9637, 0.5883], ["O", 0.1078, 0.4829, 0.329], ["O", 0.9882, 0.9516, 0.8054], ["O", 0.2469, 0.3144, 0.3098], ["O", 0.1856, 0.1756, 0.5393], ["O", 0.1707, 0.9718, 0.7306], ["O", 0.3895, 0.2058, 0.278], ["Al", 0.2354, 0.944, 0.3872], ["Ta", 0.1728, 0.5297, 0.8514], ["O", 0.8758, 0.1446, 0.8285], ["O", 0.1833, 0.7725, 0.3637], ["O", 0.5912, 0.0141, 0.6074], ["O", 0.4451, 0.1967, 0.5506], ["O", 0.1182, 0.5248, 0.6113], ["O", 0.6777, 0.792, 0.3079], ["O", 0.0269, 0.6439, 0.2648], ["Ta", 0.3939, 0.6875, 0.498], ["O", 0.3895, 0.6201, 0.4281], ["Al", 0.8054, 0.5894, 0.5096], ["O", 0.1603, 0.6779, 0.8935], ["Ta", 0.8645, 0.8856, 0.335], ["O", 0.7313, 0.7449, 0.8608], ["Al", 0.573, 0.5917, 0.5744], ["O", 0.2429, 0.6865, 0.5283], ["Al", 0.9303, 0.1199, 0.4323], ["O", 0.2485, 0.435, 0.8057], ["O", 0.4745, 0.1994, 0.7565], ["O", 0.8146, 0.7333, 0.2306], ["O", 0.9483, 0.7831, 0.3208], ["Al", 0.4655, 0.5132, 0.6807], ["O", 0.5402, 0.7001, 0.5352], ["O", 0.9082, 0.9605, 0.401], ["Ta", 0.1824, 0.1239, 0.2814], ["O", 0.3913, 0.2993, 0.4583], ["O", 0.1977, 0.0368, 0.3412], ["O", 0.1648, 0.1926, 0.2174], ["Al", 0.8866, 0.5281, 0.7995], ["O", 0.9977, 0.4673, 0.8224], ["Ta", 0.8303, 0.9563, 0.8469], ["O", 0.5835, 0.1749, 0.4696], ["Ta", 0.5267, 0.6812, 0.3673], ["O", 0.7657, 0.9097, 0.6359], ["O", 0.3365, 0.7003, 0.8353], ["O", 0.6849, 0.6514, 0.3844], ["O", 0.7879, 0.2631, 0.6586], ["Al", 0.9709, 0.7635, 0.2535], ["Al", 0.239, 0.4738, 0.2945], ["Al", 0.5999, 0.3787, 0.7428], ["O", 0.7389, 0.6698, 0.6038], ["O", 0.4695, 0.459, 0.8787], ["O", 0.1135, 0.9381, 0.2379], ["Ta", 0.047, 0.6134, 0.3325], ["O", 0.8893, 0.8449, 0.7042], ["O", 0.5967, 0.6783, 0.6999], ["O", 0.5239, 0.6911, 0.2153], ["O", 0.0254, 0.3507, 0.7354], ["Ta", 0.4604, 0.3627, 0.3199], ["O", 0.5916, 0.3606, 0.3631], ["O", 0.6749, 0.9388, 0.8894], ["O", 0.8572, 0.7487, 0.4841], ["O", 0.244, 0.1899, 0.8503], ["Ta", 0.5715, 0.0165, 0.427], ["Al", 0.0035, 0.0912, 0.548], ["Al", 0.1952, 0.3811, 0.7435], ["O", 0.0148, 0.7362, 0.6331], ["O", 0.8843, 0.5386, 0.3708], ["O", 0.8345, 0.0883, 0.6989], ["O", 0.4195, 0.0353, 0.685], ["Ta", 0.6421, 0.5559, 0.8468], ["O", 0.231, 0.2469, 0.731], ["O", 0.4121, 0.4514, 0.3791], ["O", 0.1796, 0.9103, 0.8651], ["Ta", 0.3193, 0.8657, 0.8531], ["O", 0.3271, 0.7542, 0.6313], ["O", 0.6215, 0.4838, 0.5373], ["H", 0.3227, 0.5451, 0.2155], ["H", 0.1157, 0.9675, 0.2033], ["H", 0.1898, 0.2912, 0.2119], ["H", 0.5383, 0.7771, 0.2008], ["H", 0.0787, 0.6801, 0.9061], ["H", 0.8944, 0.2201, 0.8513], ["H", 0.5601, 0.9812, 0.8928], ["H", 0.6264, 0.8485, 0.9059]]}, "definitions": "The barrier for holes is the channel's valence edge less the insulator's, and that for electrons is the insulator's conduction edge less the channel's. By our own rule, the glass's valence edge passes over one filled level for every 20 anions, which in oxides usually puts it 0.2 to 0.7 eV under the highest, and with nitrogen can put it further. Its conduction edge passes over up to as many empty levels that are spread over fewer than ten atoms.", "run_times": ["r²SCAN and HSE06 on the channel in our DFT code, 2 runs (3 to 12 atoms): 22 to 28 s each on 16 vCPUs (AMD EPYC, Intel Xeon).", "melt, quench and vibrations of the glass with PET-MAD, 6 runs (108 atoms): 1,697 to 1,790 s each on 4 vCPUs (AMD EPYC).", "r²SCAN relaxation of the glass in our DFT code, 6 runs (108 atoms): 125 to 575 s each on 16 vCPUs (AMD EPYC).", "levels of the glass in our DFT code, once with HSE06 and twice with dielectric-dependent PBE0, 6 runs (108 atoms): 189 to 618 s each on 16 vCPUs (AMD EPYC, Intel Xeon).", "melt and quench of the film with PET-MAD, 16 runs (132 atoms): 754 to 1,590 s each on 4 vCPUs (Intel Xeon).", "relaxation of the sheet on the film with PET-MAD and D3, 16 runs (168 atoms): 321 to 772 s each on 4 vCPUs (AMD EPYC).", "r²SCAN+rVV10 relaxation of the stack in our DFT code, 16 runs (168 atoms): 78 to 304 s each on 16 vCPUs (AMD EPYC, Intel Xeon)."]}